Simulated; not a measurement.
{"formula": "Cu8O7", "space_group": "Cm", "property": "lattice thermal conductivity", "of": {"temperature_K": 600}, "method": {"name": "the phonons' Boltzmann equation with three-phonon, four-phonon and isotope scattering but none by electrons or spins, and wave-like tunnelling between branches, on forces from r²SCAN", "program": "The DFT code, phono3py 4.13 and FourPhonon 1.3, with our own scripts for the force constants", "known_error": "In our test on six metals, against the lattice's part in published calculations that have the electrons' scattering, three came within 15% and three were about 2 to 4 times too high, and four carbides and nitrides that we checked for their high values were 4 to 9 times too high."}, "notes": ["The conductivity is a mean over directions, for the perfect lattice as it is at 0 K, whether or not that survives to this temperature.", "The force constants were fitted to the forces in 142 randomly displaced supercells, without the long-range forces of Born charges, which need a gap.", "The forces are those of the ferrimagnetic state that was calculated, at 0 K. Heat that the spins carry is left out, and so is their scattering of phonons. That scattering would lower the lattice's part, above all where the spins are disordered.", "In r²SCAN the crystal has no gap, or one of under 0.1 eV. Heat that electrons carry, which is most of a good metal's, is left out, and so is their scattering of phonons. In our test, InAs, InSb and black phosphorus, whose calculated gaps are under 0.1 eV, came within 13% of their measured conductivities. Cu, TiC and θ-TaN came within 15% of the lattice's part in published calculations that have that scattering, but W was 4 times as high. Al was about 2 to 3.5 times as high as published even without it. TiN, HfN, TaC and NbC, which were checked for their high values, were 4 to 9 times as high as published lattice parts.", "The strongest bonds set the cubic forces' share, which says little of a loosely held atom.", "The carriers' medians are weighted by the heat that each mode carries, and that of the free path needn't be the product of the other two. These medians follow whichever modes still carry the heat, so more scattering can raise them.", "Branches are counted from the lowest at each wavevector.", "The phonons' mesh has 378 wavevectors, and a listed mode's share of the heat is that of all its equivalent wavevectors together. The modes nearest Γ also stand for the longer waves that the mesh misses, so their shares, and those of the lowest frequencies, depend on the mesh. The four-phonon rates are sampled at random, so the lifetime and share of a mode that is scattered mostly that way can be far off.", "Tunnelling between branches is in the conductivity, and is left out of the shares of the heat and of the medians.", "An element's sites are numbered in the order in which the structure lists them.", "The heat capacity and the diffusivity too are the vibrations' alone.", "The supercells' electrons are smeared by 0.2 eV, which weakens any anomaly that comes from the Fermi surface.", "Wavevectors q are in the reciprocal axes of the conventional cell.", "The remaining notes are on the crystal's structure and ground state.", "r²SCAN binds monovalent Cu in oxides too weakly against divalent Cu and the metal, by about 0.1 eV for each Cu atom in our test against measurement. So it makes Cu₂O unstable against CuO and Cu, though the real one is stable.", "Without a U, r²SCAN can turn an insulating oxide or halide with moments into a metal.", "r²SCAN can give a metal moments that are too large, or that the real one lacks, and can choose the wrong order."], "caution": "Some of these results are doubtful; see the notes after them.", "structure": {"cell": {"a": 11.775, "b": 5.762, "c": 5.724, "beta": 120.57}, "sites": [["Cu", "2a", 0, 0, 0], ["Cu", "2a", 0.2394, 0, 0.4792], ["Cu", "2a", 0.4833, 0, 0.0041], ["Cu", "2a", 0.7452, 0, 0.5123], ["Cu", "4b", 0.2365, 0.2459, 0.0183], ["Cu", "4b", 0.4941, 0.25, 0.5019], ["O", "2a", 0.0627, 0, 0.369], ["O", "2a", 0.2993, 0, 0.9114], ["O", "2a", 0.4199, 0, 0.6184], ["O", "2a", 0.5601, 0, 0.3906], ["O", "2a", 0.6704, 0, 0.1207], ["O", "2a", 0.8089, 0, 0.8906], ["O", "2a", 0.932, 0, 0.6249]], "relaxed_in": "r²SCAN", "starting_structure": "a calculated one from the Materials Project"}, "values": {"conductivity_W_per_m_K": 4.2, "conductivity_by_axis_W_per_m_K": {"a": 3.6, "b": 5.5, "c": 3.4}, "principal_conductivities_W_per_m_K": [3.4, 3.7, 5.5], "isotopically_pure_conductivity_W_per_m_K": 4.2, "conductivity_in_100_nm_grains_W_per_m_K": 3.5, "conductivity_by_axis_within_one_100_nm_grain_W_per_m_K": {"a": 3.0, "b": 4.5, "c": 2.8}, "frequency_below_which_heat_is_carried_in_100_nm_grains_cm-1": {"50%": 58, "90%": 169}, "percent_of_heat_by_the_lowest_three_branches_in_100_nm_grains": 78, "lattice_thermal_diffusivity_mm2_per_s": 1.2, "isochoric_heat_capacity_MJ_per_m3_K": 3.5, "heat_carriers": {"median_free_path_nm": 19, "median_speed_km_per_s": 3.2, "median_lifetime_ps": 5.7, "percent_of_heat_capacity_that_carries_half_the_heat": 1.2}, "frequency_below_which_heat_is_carried_cm-1": {"50%": 56, "90%": 142}, "percent_of_heat_by_frequency_cm-1": {"0 to 25": 10, "25 to 50": 29, "50 to 75": 42, "75 to 100": 7, "100 to 125": 1, "125 to 150": 2, "150 to 175": 2, "175 to 200": 2, "200 to 225": 1, "over 225": 5}, "percent_of_heat_by_branch": {"1": 31, "2": 33, "3": 18, "4": 5, "5": 0, "6": 0, "7 to 45": 12}, "modes_that_carry_the_most_heat": [{"branch": 2, "at": "q = (1/9, 0, 1/9)", "equivalent_wavevectors": 2, "frequency_cm-1": 17, "speed_km_per_s": 3.2, "lifetime_ps": 25, "percent_of_heat": 2.0}, {"branch": 2, "at": "q = (2/9, 1/7, −1/9)", "equivalent_wavevectors": 4, "frequency_cm-1": 37, "speed_km_per_s": 3.2, "lifetime_ps": 17, "percent_of_heat": 1.9}, {"branch": 2, "at": "q = (1/9, 1/7, 1/9)", "equivalent_wavevectors": 4, "frequency_cm-1": 42, "speed_km_per_s": 3.5, "lifetime_ps": 12, "percent_of_heat": 1.7}, {"branch": 3, "at": "q = (0, 1/7, 0)", "equivalent_wavevectors": 2, "frequency_cm-1": 45, "speed_km_per_s": 5.1, "lifetime_ps": 9.7, "percent_of_heat": 1.6}, {"branch": 2, "at": "q = (1/3, 0, 0)", "equivalent_wavevectors": 2, "frequency_cm-1": 33, "speed_km_per_s": 3.7, "lifetime_ps": 16, "percent_of_heat": 1.6}, {"branch": 3, "at": "q = (1/9, 1/7, 1/9)", "equivalent_wavevectors": 4, "frequency_cm-1": 56, "speed_km_per_s": 3.9, "lifetime_ps": 8.4, "percent_of_heat": 1.6}, {"branch": 1, "at": "q = (1/3, 1/7, 0)", "equivalent_wavevectors": 4, "frequency_cm-1": 32, "speed_km_per_s": 3.1, "lifetime_ps": 14, "percent_of_heat": 1.6}, {"branch": 3, "at": "q = (1/9, 0, 1/9)", "equivalent_wavevectors": 2, "frequency_cm-1": 52, "speed_km_per_s": 4.8, "lifetime_ps": 8.4, "percent_of_heat": 1.5}], "heat_capacity_weighted_anharmonic_linewidth_percent_of_frequency": 4.8, "cubic_forces_at_classical_thermal_displacements_percent_of_harmonic": 29, "four_phonon_percent_of_heat_carrying_phonons_scattering": 23, "tunnelling_percent_of_conductivity": 13}, "ground_state": {"method": "r²SCAN", "program": "dft", "energy_above_hull_meV_per_atom": 76, "magnetic_order": "ferrimagnetic", "kind_of_order_is_decided_in_this_method": false}, "notes_on_the_results": {"notes": ["The direction of the lowest principal value lies 3° from c.", "The conductivity would be 30% higher without four-phonon scattering, and 1% lower in the relaxation-time approximation.", "Our own correction for the longest sound waves, which phono3py's mesh samples poorly, gives 10% of the conductivity.", "The grains' walls are taken to scatter every phonon. The conductivity in grains includes 0.56 W/(m K) of tunnelling, which was calculated again with the walls' scattering added to the modes' widths. The values by axis within one grain include tunnelling.", "Tunnelling isn't calculated again for the mean values without four-phonon scattering and with one isotope of each element, but is held at 0.56 W/(m K).", "By the fitted force constants, the lowest optical mode at Γ is 59 cm⁻¹, moving the atoms mostly along b, with 80% of its kinetic energy on Cu (51% on Cu5 and 18% on Cu6) and 20% on O; and the lowest mode of the waves that double the cell, at q = (1, 0, 1/2), is 35 cm⁻¹, moving the atoms mostly along b, with 74% of its kinetic energy on Cu (57% on Cu5 and 16% on Cu6) and 26% on O. Under 40 cm⁻¹ the fit can be off by tens of cm⁻¹, and can hide a weak instability. A mode can be low because its atoms are heavy, so these shares needn't show which atom is held most loosely.", "At 600 K its phonons are strongly damped. Heat then also shifts their frequencies, which is left out, and can change the value by a third or more.", "A separate calculation of its harmonic spectrum, by frozen waves, found no imaginary mode at its own wavevectors.", "The remaining notes are on the crystal's structure and ground state.", "The magnetic order is undecided, since the lowest states are too close to rank with confidence."]}, "run_times": {"this_property": ["Drawing of randomly displaced supercells: 3 s on 4 vCPUs (AMD EPYC).", "r²SCAN single point, 146 runs (spin-polarised): from 35 s (45 atoms, 36 k-points) to 4.0 min (75 atoms, 72 k-points) on 16 vCPUs, summing to 3.6 h.", "phono3py and FourPhonon, phonon Boltzmann transport with three-phonon scattering and randomly sampled four-phonon processes, after a fit of force constants to given forces (15 atoms, 378 three-phonon q-points): 6.9 min on 16 vCPUs (AMD EPYC).", "Together these used 59 vCPU-hours."]}}